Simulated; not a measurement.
{"formula": "MnAlCrO4", "space_group": "Imma", "property": "relaxed structure and formation energy", "method": {"name": "r²SCAN+U (U = 1.7 eV on Mn and 1 eV on Cr)", "program": "dft", "known_error": "On oxides and halides with a U in our tests, it missed measured formation enthalpies by 0.03 eV per atom and volumes by 1% on average. Its competing phases and elements may have used any of our builds. Put on one zero, their energies agreed within 0.13 meV per atom in nine of ten, but about one magnetic run in fifty ended in another state."}, "notes": ["A learned potential took the relaxation's first steps, and DFT finished it. No distortion of lower symmetry was looked for, except any that an order of spins or orbitals brings, so the crystal may be unstable against one.", "The hull is built from a list of measured and predicted phases of these elements, in the same method. Most of those were relaxed by a learned potential and then loosely by DFT, which in a few left the potential's cell as it was.", "The energies of the metals with a U, and of O₂, F₂ and Cl₂, each have a shift that is fitted to measured formation enthalpies.", "A label such as O1 counts that element's sites, in the structure's order.", "The formation energy is relative to Mn's fitted energy, fcc Al, Cr's fitted energy and O₂'s fitted energy.", "Our list of phases has no other structure of this formula, so none was compared.", "A non-collinear magnetic order, of which none was calculated, may be lower.", "In our tests on oxides, the gap in r²SCAN with a U missed measured ones by 0.5 eV on average, and was about as often too wide as too narrow.", "r²SCAN+U can choose the wrong magnetic order, or give one to a crystal that really has none."], "caution": "Some of these results are doubtful; see the notes after them.", "values": {"formation_energy_eV_per_atom": -2.684, "energy_above_hull_meV_per_atom": 0, "band_gap_eV": 2.68, "gap_is_direct": false, "least_direct_gap_eV": 3.17, "density_g_per_cm3": 4.56, "volume_Å3_per_atom": 10.3, "magnetic_order": "ferrimagnetic", "kind_of_order_is_decided_in_this_method": false, "net_moment_μB_per_formula_unit": 2.0, "dimensions_of_bonding": 3, "is_polar": false, "nearest_neighbours_Å": {"Al–O": 1.91, "Cr–O": 2.0, "Mn–O": 2.02}, "neighbours": {"Mn": "4 O (2 at 2.02 and 2 at 2.03 Å) [MnO₄ tetrahedron, angles 103 to 115°]", "Al": "6 O (2 at 1.91 and 4 at 1.93 Å) [AlO₆ octahedron, angles 82 to 98°]", "Cr": "6 O (4 at 2.00 and 2 at 2.01 Å) [CrO₆ octahedron, angles 80 to 100°]", "O1": "2 Al at 1.93 Å, 1 Cr at 2.01 Å and 1 Mn at 2.03 Å", "O2": "1 Al at 1.91 Å, 2 Cr at 2.00 Å and 1 Mn at 2.02 Å"}, "shortest_distances_of_other_pairs_Å": {"Al–Al": 2.9, "Al–Cr": 2.94, "Cr–Cr": 2.99, "Mn–Cr": 3.43, "Mn–Al": 3.47, "Mn–Mn": 3.53}, "lowest_mixture_of_other_formulas": [{"formula": "Mn3Al4Cr2O12", "space_group": "C2/m", "share_of_atoms": 0.75, "formation_energy_eV_per_atom": -2.799, "structure_is_by_analogy": true}, {"formula": "MnCr2O4", "space_group": "Fd-3m", "share_of_atoms": 0.25, "formation_energy_eV_per_atom": -2.337, "structure_is_from": "the Materials Project"}], "energy_above_that_mixture_meV_per_atom": -1}, "measured": ["Measured on MnCrAlO4 (spinel, Fd-3m): saturation moment per atom 0.179 μB (0 K)."], "structure": {"cell": {"a": 5.796, "b": 5.972, "c": 8.33}, "sites": [["Mn", "4e", 0, 0.25, 0.6295], ["Al", "4c", 0.25, 0.25, 0.25], ["Cr", "4a", 0, 0, 0], ["O", "8h", 0, 0.0374, 0.2394], ["O", "8i", 0.2263, 0.25, 0.0211]], "relaxed_in": "r²SCAN+U (U = 1.7 eV on Mn and 1 eV on Cr)", "before_relaxation": {"source": "a guess, made by putting other elements into another crystal's structure, and relaxing or resizing it with learned potentials", "space_group": "Imma", "cell": {"a": 5.8, "b": 5.963, "c": 8.286}, "sites": [["Mn", "4e", 0, 0.25, 0.6304], ["Al", "4c", 0.25, 0.25, 0.25], ["Cr", "4a", 0, 0, 0], ["O", "8h", 0, 0.0377, 0.2404], ["O", "8i", 0.2274, 0.25, 0.0208]]}}, "notes_on_the_results": {"notes": ["Through its 4 O, Mn shares corners with 6 Al and 6 Cr. Through its 6 O, Al shares edges with 2 Al and 4 Cr, and corners with 6 Mn. Through its 6 O, Cr shares edges with 4 Al and 2 Cr, and corners with 6 Mn.", "The relaxed crystal is itself among the listed phases, one built by analogy with a form of FeAlCrO₄.", "The magnetic order is undecided, since the lowest states are too close to rank with confidence.", "The gap depends on the order: in r²SCAN+U and on the same k-points, another state, with opposed spins and no net moment, has a gap that is 0.34 eV wider.", "Occupations of the d shells' natural orbitals, out of 1 for each spin, with U = 1 eV on Cr and 1.7 eV on Mn: Mn, majority 1.00 × 2, 0.99, 0.98 × 2 and minority 0.08 × 2, 0.07, 0.03 × 2; Cr, majority 0.99 × 3, 0.31, 0.30 and minority 0.25, 0.24, 0.10, 0.08, 0.07.", "The band gap runs from the top of the valence bands at Γ in the majority spin to the bottom of the conduction bands at the zone-boundary point k = (0, 0, 1) in the other. The least direct gap within one spin lies at Γ. Here k is in the reciprocal axes of the conventional cell."]}, "run_times": {"relaxation_and_ground_state": ["The learned potential PET-OMat, first guess at the structure, which DFT may not use (14 atoms): 11 s on 4 vCPUs (AMD EPYC).", "r²SCAN+U single point, 15 runs (spin-polarised): from 9 s (14 atoms, 48 k-points, light settings) to 19 s (28 atoms, 24 k-points, light settings) on 4 vCPUs (AMD EPYC), summing to 3.5 min.", "r²SCAN+U single point, 4 runs (spin-polarised): from 10 s (14 atoms, 300 k-points) to 17 s (28 atoms, 150 k-points) on 16 vCPUs (AMD EPYC), summing to 51 s.", "r²SCAN+U relaxation, 3 runs (spin-polarised): from 9 s (14 atoms, 4×4×4 k-mesh, 6 steps) to 42 s (28 atoms, 36 k-points, 5 steps) on 16 vCPUs, summing to 65 s.", "r²SCAN+U single point with band energies, 3 runs (14 atoms, 300 k-points, spin-polarised): from 12 s (bands at 16 k-points) to 17 s (bands at 92 k-points) on 16 vCPUs (AMD EPYC), summing to 43 s.", "Together these used 57 vCPU-minutes."]}}